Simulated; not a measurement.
{"formula": "Co3TiO8", "space_group": "P6_3mc", "property": "effective masses", "method": {"name": "r²SCAN+U without spin–orbit coupling or phonons, as the bare bands' conductivity masses, averaged over each edge's carriers at 300 K", "program": "The DFT code and BoltzTraP2 26.3.1"}, "notes": ["A carrier's mass is the harmonic mean over directions.", "The distance to the next band is the least at one k-point, among the states within 0.1 eV of the edge.", "The masses are averaged over magnetic domains.", "The moments are held in their order, which a real crystal may have lost at 300 K. Another order, even of nearly the same energy, can halve or double a heavy mass.", "These masses can depend strongly on the U, and with the same U two codes differed by a quarter in one of our tests. Real carriers in such a crystal may hop as small polarons, which are left out.", "The remaining notes are on the crystal's structure and ground state.", "In our tests on oxides, the gap in r²SCAN with a U missed measured ones by 0.5 eV on average, and was about as often too wide as too narrow.", "r²SCAN+U can choose the wrong magnetic order, or give one to a crystal that really has none."], "caution": "Some of these results are doubtful; see the notes after them.", "structure": {"cell": {"a": 5.58, "c": 8.843}, "sites": [["Co", "6c", 0.1678, 0.8322, 0], ["Ti", "2b", "1/3", "2/3", 0.2814], ["O", "2a", 0, 0, 0.1084], ["O", "2b", "1/3", "2/3", 0.8891], ["O", "6c", 0.1631, 0.8369, 0.3911], ["O", "6c", 0.4816, 0.5184, 0.1181]], "relaxed_in": "r²SCAN+U (U = 2.3 eV on Co and 1.4 eV on Ti)", "starting_structure": "a calculated one from the Materials Project"}, "values": {"electron_mass_mₑ": 28, "electron_masses_by_direction_mₑ": {"in the ab plane": 39, "along c": 17}, "electron_density_of_states_mass_mₑ": 19, "effective_density_of_conduction_states_at_300_K_per_cm3": 2.1e+21, "distance_to_the_next_conduction_band_of_its_spin_eV": 0.0, "hole_mass_mₑ": 18, "hole_masses_by_direction_mₑ": {"in the ab plane": 18, "along c": 19}, "hole_density_of_states_mass_mₑ": 22, "effective_density_of_valence_states_at_300_K_per_cm3": 2.7e+21, "distance_to_the_next_valence_band_of_its_spin_eV": 0.0}, "ground_state": {"method": "r²SCAN+U", "program": "dft", "energy_above_hull_meV_per_atom": 176, "magnetic_order": "antiferromagnetic"}, "notes_on_the_results": {"notes": ["The gap of these bands, 1.52 eV, is well under HSE06's, 2.57, but HSE06 can overstate the gaps of such compounds, so either may be the nearer.", "The magnetic cell is twice as large as the crystal's primitive cell. That folds the bands, so the next band can be the same one, brought from another wavevector.", "The remaining notes are on the crystal's structure and ground state.", "Learned potentials relaxed some other structures of this formula and put them higher, and DFT didn't calculate them, so one may still be lower."], "on_the_method": {"known_error": "We have no test on magnets or on bands as narrow as its electrons' and holes', whose masses depend strongly on the functional and the U, and whose real carriers often hop as small polarons."}}, "run_times": {"this_property": ["r²SCAN+U single point with band energies, 8 runs (48 atoms, 120 k-points, spin-polarised): from 55 s (bands at 2 k-points) to 4.8 min (bands at 160 k-points) on 16 vCPUs (AMD EPYC), summing to 28 min.", "BoltzTraP2, band interpolation and Boltzmann transport (48 atoms, 42 bands, 248 irreducible k-points): 10 s on 4 vCPUs (AMD EPYC).", "Together these used 7.5 vCPU-hours."]}}